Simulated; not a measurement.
{"formula": "LiEuGe2", "space_group": "Pnma", "property": "plasma frequency and Fermi velocity", "method": {"name": "r²SCAN", "program": "The DFT code and BoltzTraP2 26.3.1", "known_error": "In our tests on 28 metals, its plasma frequencies missed the measured ones by 13% in the median and were mostly too high, most of all in the magnets Fe and FeSn, at 1.7 and 2.6 times the measured."}, "notes": ["BoltzTraP2 interpolated the bands from 1678 irreducible k-points. The sums over the Fermi surface are at 300 K, without spin–orbit coupling. The plasma frequency is Drude's, unscreened. All electrons are taken to have one mean free path λ, which isn't calculated. Correlations that make electrons heavier are left out.", "These are the figures of the magnetic order that is given, and can change much with that order.", "The remaining notes are on the crystal's structure and ground state.", "r²SCAN puts Eu's filled 4f levels too high, which narrows the gap of a compound of divalent Eu or closes it, and its volume can be 5% too small.", "A non-collinear magnetic order, of which none was calculated, may be lower.", "r²SCAN can choose the wrong magnetic order in a metal."], "values": {"plasma_frequency_eV": 1.76, "rms_fermi_velocity_1e5_m_per_s": 2.19, "resistivity_times_mean_free_path_1e-16_ohm_m2": 37.0, "lowest_plasma_frequency_eV": 1.4, "highest_plasma_frequency_eV": 1.94, "resistivity_times_mean_free_path_along_best_axis_1e-16_ohm_m2": 32.5, "resistivity_times_mean_free_path_along_worst_axis_1e-16_ohm_m2": 50.1}, "structure": {"cell": {"a": 8.027, "b": 3.959, "c": 10.832}, "sites": [["Li", "4c", 0.0059, 0.25, 0.1103], ["Eu", "4c", 0.3659, 0.25, 0.8657], ["Ge", "4c", 0.2736, 0.25, 0.5661], ["Ge", "4c", 0.3376, 0.25, 0.1794]], "relaxed_in": "r²SCAN", "starting_structure": "a measured one from the Crystallography Open Database"}, "ground_state": {"method": "r²SCAN", "program": "dft", "energy_above_hull_meV_per_atom": 0, "magnetic_order": "antiferromagnetic"}, "notes_on_the_results": {"notes": ["The plasma frequency is 1.94 eV along a, 1.90 along b and 1.40 along c, with a root mean square of 1.76. On their own k-mesh, these sums have 0.54 states per eV and atom at the Fermi level.", "The resistivity times λ is 32.5 × 10⁻¹⁶ Ω m² along a, 32.9 along b and 50.1 along c, with a harmonic mean of 37.0."]}, "run_times": {"this_property": ["r²SCAN single point with band energies, 14 runs (32 atoms, 144 k-points, spin-polarised): from 86 s (bands at 36 k-points) to 5.8 min (bands at 329 k-points) on 16 vCPUs (AMD EPYC), summing to 61 min.", "BoltzTraP2, band interpolation and Boltzmann transport, 5 runs (32 atoms, 66 bands): from 7 s (36 irreducible k-points) to 28 s (1,678 irreducible k-points) on 4 vCPUs (AMD EPYC), summing to 64 s.", "Together these used 16 vCPU-hours."]}}